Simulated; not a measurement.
{"material": "amorphous Hf₆₁Zr₃₂Y₇ oxide", "family": "amorphous high-κ oxides", "design": {"base": "Hf", "second": "Zr", "second_percent": 32, "third": "Y", "third_percent": 7, "fourth": null, "fourth_percent": 0, "nitrogen": 0}, "nominal_atomic_percent": {"Hf": 20.57, "O": 66.27, "Y": 2.36, "Zr": 10.79}, "method": "The learned potential PET-MAD-S 1.6 cooled 6 melts of about 100 atoms (starting temperature 4400 to 4500 K) at 96 to 290 K/ps, with its pressure corrected to DFT's, to 45% of their starting temperature, and then to 300 K in a few ps. r²SCAN+rVV10 then relaxed each glass's atoms and volume at 0 K. Springs kept the hot anions from pairing. So fast a quench leaves more disorder than a real glass has, and the composition may really crystallise or unmix. VASP then calculated the cells in r²SCAN+rVV10 at one k-point, without spin. A cell counts as relaxed if no force is over 0.15 eV/Å. A learned potential proposes how the ions follow a strain or a field, and directions in which it slides are pinned. That can leave one cell's modulus a fifth too high. The moduli are Voigt's averages, an upper bound. Neighbours are counted within 1.32 times the cation's usual distance to its three nearest anions, and their means are over the cations. The mean bond length averages each kind of bond's median. The formation energy is from the elements' crystals and molecules, whose runs had their own cutoff and k-meshes, with no correction. The electrons' responses are plain r²SCAN's. The spectrum is of independent electrons on a finer mesh, with the empty bands raised by HSE06's shift. Tauc's line is fitted where α is 30,000 to 200,000 per cm, and no gap is given where it ends well below the cells' lowest transitions. The index is at 633 nm, from ε∞ in a finite field, with that spectrum's dispersion.", "check_against_measurements": {"summary": "Against measurements on dense films and bulk glasses of oxides and oxynitrides, this method's mean error, and its root-mean-square error in a change, were: density 1% low and 5% (45 cases); Young's modulus 18% low and 21% (29 cases); index 1% high and 3% (34 cases); dielectric constant κ 3% low and 37% (76 cases); Tauc gap 13% low and 23% (31 cases, and 1 with no value). Over amorphous materials of all sorts, they were 1% high and 2% for 50 bond lengths, and 1% high and 13% for 53 coordination numbers. No formation energy or thermal conductivity was compared.", "properties": {"density": {"bar": "met", "least_change_taken_as_resolved": "12%"}, "Young's modulus": {"bar": "missed, with an error in a change of 21% (23% among films), against a bar of 11% and 64% for predicting no change", "least_change_taken_as_resolved": "26%"}, "refractive index": {"bar": "missed, with an error in a change of 4.1% among films, against a bar of 3.5% and 19% for predicting no change", "least_change_taken_as_resolved": "7%"}, "dielectric constant κ": {"bar": "missed, with an error in a change of 37% (45% among films), against a bar of 15% and 90% for predicting no change", "least_change_taken_as_resolved": "57%"}, "Tauc gap": {"bar": "missed, with an error in a change of 23%, against a bar of 9% and 39% for predicting no change", "least_change_taken_as_resolved": "26%"}, "mean bond length": {"bar": "missed, with an error in a change of 2.7% among films, against a bar of 2% and 22% for predicting no change", "least_change_taken_as_resolved": "4%"}, "mean coordination number": {"bar": "missed, with an error in a change of 13% (15% among films), against a bar of 10% and 69% for predicting no change", "least_change_taken_as_resolved": "17%"}}}, "known_limit": "In the comparison with measurements, five of nine films with much La or Zr had a calculated κ of 1.6 to 1.8 times the measured one, though two of LaLuO₃ had a third too little. So a rise in κ that comes from adding either may not be real.", "density_g_per_cm3": {"mean": 7.989, "standard_error": 0.105, "cells": 6}, "youngs_modulus_gpa": {"mean": 151.937, "standard_error": 4.047, "cells": 5}, "refractive_index": {"mean": 2.114, "standard_error": 0.008, "cells": 4}, "static_dielectric_constant": {"mean": 20.336, "standard_error": 0.683, "cells": 4}, "tauc_gap_ev": {"mean": 5.328, "standard_error": 0.06, "cells": 4}, "mean_coordination": {"mean": 6.527, "standard_error": 0.092, "cells": 6}, "mean_bond_length_angstrom": {"mean": 2.132, "standard_error": 0.005, "cells": 6}, "formation_energy_ev_per_atom": {"mean": -3.72, "standard_error": 0.003, "cells": 6}, "reuss_lower_bound_on_youngs_modulus_gpa": 144.279, "neighbours": {"Hf": {"O": {"number": 6.46, "median_distance_angstrom": 2.106}}, "O": {"Hf": {"number": 2.008, "median_distance_angstrom": 2.106}, "Y": {"number": 0.246, "median_distance_angstrom": 2.327}, "Zr": {"number": 1.068, "median_distance_angstrom": 2.135}}, "Y": {"O": {"number": 7.0, "median_distance_angstrom": 2.327}}, "Zr": {"O": {"number": 6.554, "median_distance_angstrom": 2.135}}}, "spectrum": {"note": "Near and below the gap it includes the defect states that so fast a quench leaves.", "photon_energy_ev": [4.3, 4.8, 5.3, 5.8, 6.3, 6.8, 7.3, 7.8, 8.3], "epsilon_2": [0.0, 0.003, 0.049, 0.361, 1.385, 2.866, 4.351, 5.24, 5.562]}, "notes_on_the_results": {"remarks": ["1 of the 6 melts showed Bragg peaks at first, and ended amorphous only when cooled again, faster.", "Cell 1 gave no elastic constants. They came out unstable, which this method's noise can cause.", "HSE06's highest filled and lowest empty levels at Γ, which may be a defect's, lie 5.16, 4.88, 5.35, 4.90 eV apart in the cells. It puts the six levels on each side of the gap 1.13 eV further apart, on average, than r²SCAN does.", "Tauc's line is fitted to the cells' mean r²SCAN spectrum of independent electrons, raised by that much, where α is 30,000 to 200,000 cm⁻¹. α first reaches 10,000 cm⁻¹ at 5.45 eV and 100,000 cm⁻¹ at 6.10 eV.", "The cells' own indices are 2.105, 2.138, 2.100, 2.115, and those cells' mean density is 7.871 g/cm³."]}, "run_times": ["melt and quench on the learned potential PET-MAD-S 1.6 (with VASP's single points, to correct its pressure), 6 runs (98 to 101 atoms): 6,397 to 8,954 s each on 4 vCPUs (AMD EPYC).", "r²SCAN+rVV10 relaxation in VASP, 6 runs (98 to 101 atoms): 399 to 617 s each on 16 vCPUs (AMD EPYC, Intel Xeon).", "r²SCAN response to a field in VASP, 4 runs (98 to 101 atoms): 1,091 to 4,182 s each on 16 vCPUs (AMD EPYC, Intel Xeon).", "r²SCAN+rVV10 force constants in VASP, 4 runs (98 to 101 atoms): 590 to 903 s each on 16 vCPUs (AMD EPYC, Intel Xeon).", "r²SCAN+rVV10 elastic constants in VASP, with no result: 2,043 s on 16 vCPUs (Intel Xeon).", "HSE06 levels in VASP, 4 runs (98 to 101 atoms): 260 to 402 s each on 16 vCPUs (AMD EPYC).", "r²SCAN optical spectrum in VASP, 4 runs (98 to 101 atoms): 537 to 1,950 s each on 16 vCPUs (AMD EPYC, Intel Xeon).", "r²SCAN+rVV10 elastic constants in VASP, 5 runs (98 to 101 atoms): 736 to 2,850 s each on 16 vCPUs (AMD EPYC, Intel Xeon)."]}